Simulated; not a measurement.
{"fragment": "CH3CHCHC", "formula": "C4H5", "face": "CsCl-type RuSi(110)", "about": "Part of a network of reactions for the thermal atomic layer deposition of RuSi on itself. The slab was cut from the crystal at rev-vdW-DF2's lattice (a = 2.931 Å), and is 6.3 Å thick, with its lowest 50% of atoms held and Ru and Si outermost. In rev-vdW-DF2 it had the lowest surface energy of 8 endings of 5 low-index faces that aren't polar, each in its smallest cell, at chemical potentials midway between those of the film's equilibria with its two neighbouring solids. In rev-vdW-DF2's tests of this slab with Cl, CO and an adatom, a finer k-mesh than the energies' moved an energy of adsorption by up to 0.03 eV (1.5%), a wider cell (where the site was the same) by 0.02 eV (1.1%), and more held layers by 0.04 eV (2.2%), where the percentages are of those energies' mean size. The film is taken to be this form of the crystal, though it may grow in another, or be amorphous.", "method": "Plane-wave PAW DFT. rev-vdW-DF2 made the structures and vibrations, from starts that learned potentials proposed, and r²SCAN+rVV10, optB88-vdW and RPBE are single points on those structures. optB88-vdW is close kin to rev-vdW-DF2, so their agreement shows little, and RPBE has no dispersion, so it binds large fragments too weakly. A star marks what is adsorbed. Each fragment is alone in its cell on a clean face, where a film that grows is crowded and rough. Energies are electronic, with no zero-point energy unless they say so. The slab is Ru32Si32, with its lowest 32 atoms held, in a cell of 0.97 nm² by 22.5 Å, with a dipole correction. Its k-mesh is 2×2 shifted for structures and 3×3 for energies, which are extrapolated from a Gaussian smearing of 0.2 eV. Each energy had a search for lower electronic states. rev-vdW-DF2's also tested for a magnet, and the other methods have spin only where it found one. Free molecules and solids were relaxed in rev-vdW-DF2 too, in cells and meshes of their own, and each method has one cutoff for them and the slab. Atoms count as bonded within 1.22 times the sum of their covalent radii plus 0.1 Å, and hollows of different stacking aren't told apart. Wavenumbers are with the slab held still, so by the reduced mass the stretch of a bond to one of its atoms is too low, by up to about half where that atom is much the lighter.", "search": "The learned potential PET-MAD relaxed 112 starts, which were made by docking it at random sites. It then tried 64 changes to the lowest. Another learned potential relaxed 144 more starts. DFT relaxed 5 of the proposed structures.", "known_errors": ["Against 9 binding energies of H, O and small molecules on Ru, Rh and Ir, derived from measurements, the mean absolute error was 0.33 eV (29% of the mean size) in rev-vdW-DF2, 0.49 (43%) in r²SCAN+rVV10, 0.33 (29%) in optB88-vdW and 0.29 (25%) in RPBE. In rev-vdW-DF2, all of them were too strong. RPBE's error is mostly that of NH₃ and two alkanes, which it binds too weakly or not at all. In rev-vdW-DF2, 7 differences between them of over 0.2 eV (0.61 on average) were 25% off, and 100% had the right sign. So rev-vdW-DF2 missed our pass mark (0.2 eV and 25%, with differences under 50% off and 85% right in sign). Trends between faces are barely tested. No measured case had a halogen, a precursor or a large ligand, or was on Mo or a compound.", "A random 75 early fragments were searched again, about three times as hard and from another seed. In rev-vdW-DF2 that found a state over 0.1 eV lower (3% of a mean formation energy) in 6 of them, by at most 0.8 eV. The larger ones among them had had about 50 to 65 starts on PET-MAD, where later ones have 112."], "first_starts_that_became_something_else_on_PET-MAD": {"cyclo[CCH(CH3)CH]*": 2}, "formation_energy_eV": {"reaction": "4 CH4(g) → CH3CHCHC* + 5.5 H2(g)", "rev-vdW-DF2": 3.68, "r²SCAN+rVV10": 4.11, "optB88-vdW": 3.73, "RPBE": 5.15, "range": "1.47 eV, 35% of their mean size (0.43 eV without RPBE)", "signs": "agree"}, "in_rev-vdW-DF2": {"bonded": "C to 2 Ru and 1 Si; C to 1 Ru (×2)", "bonds_to_the_slab_Å": {"C1–Si(s)": [1.83], "C1–Ru(s)": [2.06, 2.16], "C2–Ru(s)": [2.23], "C4–Ru(s)": [2.4]}, "own_bonds_Å": {"C1–C2": 1.43, "C2–H3": 1.1, "C2–C4": 1.41, "C4–H5": 1.09, "C4–C6": 1.5, "C6–H7": 1.1, "C6–H8": 1.1, "C6–H9": 1.1}, "bader_charge_e": -1.03, "bader_charges_e": {"C1": -1.03, "C2": -0.07, "H3": 0.04, "C4": -0.08, "H5": 0.04, "C6": 0.03, "H7": 0.02, "H8": 0.02, "H9": 0.01}, "work_function_eV": {"clean": 5.14, "with_it": 4.5}, "d_band_centre_of_the_bonded_atoms_when_clean_eV": -1.33, "largest_move_of_a_slab_atom_Å": 0.34, "wavenumbers_cm-1": "66 124 207 240 272 319 415 483 498 721 854 878 935 1004 1093 1181 1206 1279 1358 1414 1428 1467 2923 2980 2987 3008 3028", "poses_and_their_eV_above_it_on_the_structures_mesh": [["C to 2 Ru and 1 Si; C to 1 Ru (×2)", 0.0], ["C to 2 Ru and 1 Si; C to 1 Ru (×2)", 0.17], ["C to 2 Ru and 1 Si; C to 1 Ru (×2)", 0.24], ["C to 2 Ru and 1 Si; C to 1 Ru; C to 1 Si", 0.56], ["C to 1 Ru and 2 Si; C to 1 Ru (×2)", 0.78]], "structure_Å": "C1 0.00 0.00 1.07; C2 -0.33 -0.99 2.04; H3 -1.34 -1.03 2.46; C4 0.56 -2.04 2.34; H5 1.64 -1.82 2.31; C6 0.17 -3.20 3.21; H7 0.39 -2.96 4.26; H8 0.74 -4.11 2.96; H9 -0.90 -3.43 3.12; Si(s) -1.26 0.81 0.02; Ru(s) 1.63 0.49 -0.09; Ru(s) -0.03 -1.88 0.02"}, "run_times": ["a search for a fragment's poses with the learned potential PET-MAD (73 atoms): 357 s on 16 vCPUs (Intel Xeon).", "relaxations with a learned potential, and not DFT (73 atoms): 19 s on one shared H100.", "rev-vdW-DF2 relaxation of a slab, 6 runs (64 to 73 atoms): 22 to 84 s each on 16 vCPUs (AMD EPYC, Intel Xeon).", "rev-vdW-DF2 single point on a slab, with a search for lower electronic states, 3 runs (64 to 73 atoms): 13 to 193 s each on 16 vCPUs (AMD EPYC, Intel Xeon).", "r²SCAN+rVV10 single point on a slab, with a search for lower electronic states, 2 runs (64 to 73 atoms): 57 to 104 s each on 16 vCPUs (AMD EPYC).", "optB88-vdW single point on a slab, with a search for lower electronic states, 2 runs (64 to 73 atoms): 25 to 54 s each on 16 vCPUs (AMD EPYC, Intel Xeon).", "RPBE single point on a slab, with a search for lower electronic states, 2 runs (64 to 73 atoms): 15 to 24 s each on 16 vCPUs (AMD EPYC).", "rev-vdW-DF2 force constants of an adsorbate by finite differences in the DFT code, 2 runs (73 atoms): 263 to 707 s each on 16 vCPUs (AMD EPYC, Intel Xeon)."]}